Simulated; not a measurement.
{"formula": "RbKGeSeS2", "space_group": "C2/m", "property": "Bader charges", "method": {"name": "r²SCAN+rVV10, with Bader's analysis of the density", "program": "our DFT code", "known_error": "In our tests on over 100 crystals, our DFT code's and VASP's mean charges of an element differed by 0.01 e in the median, and by about 0.3 e at most, in perchlorates, where our DFT code's match a calculation with all the electrons."}, "notes": ["Sites are numbered by element in the order of the structure's list, and are given only where an element's atoms differ by 0.05 e or more.", "A Bader charge is not an oxidation state: in a salt it's usually smaller, and in an alloy it also counts how the atoms share the space.", "Our own script averages the atoms' charges, and gives any maximum of the density on a bond between two like atoms of a non-metal or metalloid to those atoms.", "The remaining notes are on the crystal's structure and ground state.", "The gap in r²SCAN+rVV10 is typically 20 to 30% too narrow, by our tests."], "structure": {"cell": {"a": 13.592, "b": 6.854, "c": 9.684, "beta": 126.88}, "sites": [["Rb", "4i", 0.1873, 0, 0.8074], ["K", "4i", 0.4126, 0, 0.641], ["Ge", "4i", 0.1217, 0, 0.1884], ["Se", "4i", 0.3098, 0, 0.2391], ["S", "4g", 0, 0.2459, 0], ["S", "4i", 0.1195, 0, 0.409]], "relaxed_in": "r²SCAN+rVV10", "starting_structure": "a calculated one from the Open Quantum Materials Database"}, "values": {"mean_charges_e": {"Rb": 0.82, "K": 0.83, "Ge": 1.31, "Se": -0.97, "S": -1.0}, "charges_of_unlike_sites_e": {"S1": -0.95, "S2": -1.05}, "mean_basin_volumes_Å3": {"Rb": 29.5, "K": 21.9, "Ge": 14.0, "Se": 42.7, "S": 36.2}}, "ground_state": {"method": "r²SCAN+rVV10", "program": "our DFT code", "energy_above_hull_meV_per_atom": 5, "magnetic_order": "none"}, "run_times": {"this_property": ["Our DFT code, r²SCAN+rVV10 single point with Bader charges (12 atoms, 120 k-points): 14 s on 16 vCPUs (Intel Xeon)."]}}